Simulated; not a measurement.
{"formula": "K2MgU2Se6", "space_group": "C2/m", "property": "electric field gradients and quadrupole couplings", "method": {"name": "r²SCAN+rVV10", "program": "dft", "known_error": "In our tests on 74 crystals, none a known magnet or with a U, 83 quadrupole couplings lay typically 10% from the measured ones, but small ones can be far off, and in four salts with nearly degenerate d orbitals Fe's Mössbauer splittings were mostly 1.6 to 3 times too large."}, "notes": ["The gradients are for atoms at rest. Vzz is the tensor's principal value of largest size. A coupling is the size of eQVzz/h, for the isotope's tabulated quadrupole moment Q (Stone, IAEA, INDC(NDS)-0833, 2021). A site's number counts its element's sites in the structure's order.", "Spin–orbit coupling is left out, which can move the gradients at and beside U. In our tests it moved some heavy elements' by next to nothing, and Bi's in Bi₂Se₃ by over half.", "The gradients are those of the magnetic state, whose order, uneven filling of the orbitals or slight distortion can give a site a gradient or an asymmetry that the structure's symmetry forbids. Where it makes a site's atoms differ, the largest is given. An NQR line leaves out the hyperfine field of that order, which would split it.", "The remaining notes are on the crystal's structure and ground state.", "A partly filled 5f shell has several states in r²SCAN, and a calculation can end in one that is up to 0.1 eV per atom above the lowest, with another gap and another ranking of the magnetic orders.", "The ground state's moments on uranium are the spins alone, without the orbital moments that spin–orbit coupling brings. The real moments on uranium, and their order, may be quite different, or they may vanish.", "r²SCAN puts the filled 5f levels of uranium too high and the empty ones too low, which can close a gap, and then makes its magnetic order unreliable.", "The ground state's two gaps alone don't show whether spin–orbit coupling has inverted the bands.", "r²SCAN+rVV10 can give a metal moments that are too large, or that the real one lacks, and can choose the wrong order."], "caution": "Some of these results are doubtful; see the notes after them.", "structure": {"cell": {"a": 7.095, "b": 12.284, "c": 8.039, "beta": 106.96}, "sites": [["K", "4g", 0, 0.1652, 0], ["Mg", "2c", 0, 0, 0.5], ["U", "4h", 0, 0.3338, 0.5], ["Se", "4i", 0.2626, 0, 0.3006], ["Se", "8j", 0.2331, 0.1666, 0.7025]], "relaxed_in": "r²SCAN+rVV10", "starting_structure": "a calculated one from the Alexandria database"}, "values": {"sites": {"K": {"Vzz_1e21_V_per_m2": -1.51, "asymmetry": 0.06, "isotope": "39K", "quadrupole_coupling_size_MHz": 2.21, "highest_NQR_line_MHz": 1.1}, "Mg": {"Vzz_1e21_V_per_m2": -0.33, "asymmetry": 0.22, "Vzz_axis": "towards a neighbouring Se", "isotope": "25Mg", "quadrupole_coupling_size_MHz": 1.58, "highest_NQR_line_MHz": 0.47}, "U": {"Vzz_1e21_V_per_m2": null}, "Se1": {"Vzz_1e21_V_per_m2": 3.49, "asymmetry": 0.08}, "Se2": {"Vzz_1e21_V_per_m2": 3.82, "asymmetry": 0.4}}}, "ground_state": {"method": "r²SCAN+rVV10", "program": "dft", "energy_above_hull_meV_per_atom": 21, "magnetic_order": "ferromagnetic", "kind_of_order_is_decided_in_this_method": false}, "notes_on_the_results": {"notes": ["In 10²¹ V/m², Vzz comes out as +6.65 (asymmetry 0.15) at U. That isn't given as a value, since the f shell may be partly filled, and this calculation can't be relied on for which of its orbitals are filled.", "At K, Se1 and Se2, a coarser mesh of k-points may change the gradient by up to a quarter, or by 0.04 × 10²¹ V/m² where it is small.", "The remaining notes are on the crystal's structure and ground state.", "The magnetic order is undecided, since the lowest states are too close to rank with confidence."]}, "run_times": {"this_property": ["r²SCAN+rVV10 single point with electric field gradients, 2 runs (11 atoms, spin-polarised): 70 s (294 k-points) and 2.4 min (648 k-points) on 16 vCPUs (AMD EPYC)."]}}